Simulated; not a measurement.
{"formula": "WC", "space_group": "P-6m2", "property": "relaxed structure and ground state", "method": {"name": "rev-vdW-DF2", "program": "VASP 6.6.1", "in_general": "The crystal is relaxed with density functional theory in VASP, a plane-wave PAW code, using rev-vdW-DF2, a nonlocal van der Waals functional, with spin. DFT starts from a learned potential's guess (PET-MAD or PET-OMat) where that lies near the starting structure, and from the starting structure too where the guess goes far. A few collinear magnetic orders are tried wherever a moment survives, and the relaxation keeps the starting symmetry unless such an order lowers it. All this is at 0 K, for perfectly ordered crystals, without zero-point energy, spin–orbit coupling or a Hubbard U. VASP gives the energies, forces and stresses, and our own optimiser moves the atoms and the cell, with the stress corrected for the finite cutoff."}, "values": {"volume_Å3_per_atom": 10.44, "density_g_per_cm3": 15.57, "formation_energy_eV_per_atom": -0.219, "band_gap_eV": 0.0, "magnetic_order": "none"}, "structure": {"cell": {"a": 2.913, "c": 2.842}, "sites": [["W", "1a", 0, 0, 0], ["C", "1d", "1/3", "2/3", 0.5]], "relaxed_in": "rev-vdW-DF2", "starting_structure": "a measured one from the Crystallography Open Database", "before_relaxation": {"space_group": "P-6m2", "cell": {"a": 2.906, "c": 2.838}, "sites": [["W", "1a", 0, 0, 0], ["C", "1d", "1/3", "2/3", 0.5]]}}, "measured": ["Measured at 300 K: a = 2.906 Å and c = 2.838 Å (Litasov et al., Journal of Applied Physics, 2010; COD 1501516). The relaxed volume is 0.6% larger."], "notes_on_the_results": {"notes": ["Relaxed WC: space group P-6m2, 2 atoms in the primitive cell, 10.44 Å³ per atom, 15.57 g/cm³", "Neighbours: W has 6 C at 2.20 Å and 8 W (2 at 2.84 and 6 at 2.91 Å) [WC₆ trigonal prism]. C has 6 W at 2.20 Å.", "Formation energy: −0.219 eV per atom, from bcc W (space group Im-3m) and graphite (space group P6_3/mmc).", "Magnetism: no moments. No lower state came from starting with parallel spins.", "Band gap (rev-vdW-DF2): none, so it is a metal. Its electrons could fill whole bands, but these overlap the next by at least 1.20 eV. The density of states at the Fermi level, averaged over about 0.1 eV, is 0.15 per eV per atom."]}, "run_times": {"this_calculation": ["VASP, rev-vdW-DF2 single point, 3 runs (2 atoms, light settings): from 8 s (13×13×13 k-mesh) to 13 s (13×13×13 k-mesh, spin-polarised) on 16 vCPUs (AMD EPYC), summing to 33 s.", "The learned potential PET-OMat, finite-difference Hessian to precondition DFT's relaxation, 2 runs (2 atoms): 10 s each on 4 vCPUs (AMD EPYC).", "VASP, rev-vdW-DF2 relaxation, 2 runs (2 atoms, 3 steps): 30 s (14×14×14 k-mesh) and 57 s (6,156 k-points) on 16 vCPUs (AMD EPYC).", "VASP, rev-vdW-DF2 single point with band energies (2 atoms, 14×14×14 k-mesh, bands at 384 k-points): 47 s on 16 vCPUs (Intel Xeon).", "Together these used 46 vCPU-minutes."]}}